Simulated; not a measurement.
{"formula": "BaYCuCoO5", "space_group": "P4mm", "property": "refractive index and optical absorption", "method": {"name": "r²SCAN+U by independent particles, moved to HSE06's gap, without excitons, local fields, phonons or spin–orbit coupling", "program": "dft", "known_error": "We have no test on magnets, and in our tests on 54 other crystals with direct gaps over 1.2 eV, it missed the refractive index measured below the gap by 3% on average."}, "notes": ["HSE06 can hold up moments and open a false gap in a compound that is really a metal, as many with one d electron or a mixed valence are.", "The onsets share the error of HSE06's gap. In our tests on 44 magnetic insulators of 3d metals, HSE06 missed the measured gap, mostly an edge of absorption, by 0.7 eV on average, and was usually too wide.", "The remaining notes are on the crystal's structure and ground state.", "r²SCAN+U can choose the wrong magnetic order, or give one to a crystal that really has none."], "caution": "Some of these results are doubtful; see the notes after them.", "structure": {"cell": {"a": 3.866, "c": 7.622}, "sites": [["Ba", "1a", 0, 0, 0], ["Y", "1a", 0, 0, 0.4782], ["Cu", "1b", 0.5, 0.5, 0.2634], ["Co", "1b", 0.5, 0.5, 0.7228], ["O", "1b", 0.5, 0.5, 0.9567], ["O", "2c", 0.5, 0, 0.2835], ["O", "2c", 0.5, 0, 0.6543]], "relaxed_in": "r²SCAN+U (U = 2.3 eV on Co)", "starting_structure": "a calculated one from the Alexandria database"}, "values": {"refractive_index_at_long_wavelengths": 2.37, "electronic_permittivity": 5.6, "refractive_index_at_589_nm": 2.66, "refractive_index_at_589_nm_by_polarisation": {"across c": 2.79, "along c": 2.39}, "birefringence_at_long_wavelengths": 0.183, "birefringence_at_589_nm": 0.4, "abbe_number": null, "onset_of_direct_absorption_at_1_per_μm_eV": 2.66, "onset_above_band_gap_eV": 0.18, "onset_of_direct_absorption_at_10_per_μm_eV": 2.7, "direct_absorption_at_589_nm_per_μm": 0, "efficiency_of_an_ideal_solar_cell_0.5_μm_thick_by_direct_absorption_percent": 8.9}, "ground_state": {"method": "r²SCAN+U", "program": "dft", "energy_above_hull_meV_per_atom": 0, "magnetic_order": "antiferromagnetic"}, "notes_on_the_results": {"notes": ["Every transition is moved up by 1.42 eV, which makes the least direct gap 2.63 eV, as in HSE06. The band gap in HSE06 is 2.48 eV, and without phonons nothing is absorbed between the two.", "The transition across r²SCAN+U's least direct gap is forbidden or nearly so: its Kane energy 2|p|²/m is under 0.01 eV. The first transition at that point whose mean Kane energy is 1 eV or more lies 0.11 eV higher. But absorption is strong just above that gap, so the transition across the least direct gap doesn't describe the edge.", "Some polarisation reaches 1 per μm at 2.66 eV, and at 2.76 eV all of them do, a spread of 0.10 eV. By axis, it is first reached at 2.66 eV across c and 2.76 eV along c.", "Up to 10 eV, the mean ε₂, smoothed, has peaks of 8.7 at 2.8 eV, 5.9 at 3.7 eV, 2.4 at 6.0 eV and 2.9 at 7.3 eV.", "The mean index rises by 0.5699 from 656 to 486 nm, for an Abbe number of 2.9, which doesn't count, since the crystal absorbs at or near those wavelengths.", "Sunlight (AM1.5G) offers 6.4 mA/cm² above the band gap of 2.48 eV, of which a film 500 nm thick on a mirror, with no reflection at its front, absorbs 4.5 by direct transitions. With only the radiative loss of a perfect absorber with that gap, a film's efficiency would be 8.9%. That is as uncertain as the absorption near the edge.", "The shift exceeds the gap that it corrects, so the strength of the absorption near the edge is uncertain. Where that absorption is strong, the index is uncertain too, even at long wavelengths. In a magnet one shift for all transitions is crude, and those within an ion's own shell, which colour many such crystals, are missing.", "The remaining notes are on the crystal's structure and ground state.", "The crystal has moments on Cu, which has no U, and in our tests on such compounds the gap in r²SCAN+U was typically a third of HSE06's."]}, "run_times": {"this_property": ["HSE06 single point with band energies (18 atoms, 32 k-points, bands at 3 k-points, spin-polarised): 92 s on 16 vCPUs (AMD EPYC).", "r²SCAN+U single point with independent-particle optics, 2 runs (18 atoms, 200 k-points, spin-polarised): 30 s (1 k-point for the optics, 54 empty bands) and 11 min (81 empty bands) on 16 vCPUs (AMD EPYC).", "Together these used 3.6 vCPU-hours."]}}